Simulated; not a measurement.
{"formula": "Ca3Ga4O9", "space_group": "Cmm2", "property": "Seebeck coefficient against doping and temperature", "of": {"carriers": "holes"}, "method": {"name": "Boltzmann equation at a constant relaxation time, on r²SCAN's bands with spin–orbit coupling", "program": "The DFT code and BoltzTraP2 26.3.1", "known_error": "In our only tests with gaps over 1 eV in r²SCAN, on three oxides and TiCoSb, whose gaps reach 2.2 eV, it fell short of all 14 measured coefficients, typically by a third. Our checks add no k-points between the lines that a note describes, so a value can occasionally be off by several times what they show, above all where many bands cross near an edge, as in a supercell."}, "notes": ["Each mass is that of one parabolic band with as many holes and the same conductivity or Seebeck coefficient.", "While one sign of carrier conducts, the coefficient depends on how the relaxation time changes with energy, and not on its length. The second set of values has scattering in proportion to the density of states, which in doped crystals missed measurements by more, nearly always falling short, and sometimes had the wrong sign.", "Doping only moves the Fermi level in the static crystal's bands, which is crude at 10²¹ per cm³. Phonon drag and polarons are left out, and whether the crystal can be so doped or so heated isn't calculated.", "The remaining notes are on the crystal's structure and ground state.", "The gap in r²SCAN is typically 20 to 30% too narrow, by our tests."], "caution": "Some of these results are doubtful; see the notes after them.", "structure": {"cell": {"a": 14.346, "b": 16.776, "c": 5.309}, "sites": [["Ca", "2a", 0, 0, 0], ["Ca", "4d", 0.2401, 0, 0.0519], ["Ca", "4e", 0, 0.4022, 0.0957], ["Ca", "8f", 0.1295, 0.2097, 0.0381], ["Ga", "4d", 0.3878, 0, 0.6121], ["Ga", "4e", 0, 0.2624, 0.532], ["Ga", "8f", 0.1088, 0.0941, 0.5148], ["Ga", "8f", 0.2005, 0.3346, 0.5649], ["O", "2b", 0, 0.5, 0.7802], ["O", "4c", 0.25, 0.25, 0.761], ["O", "4d", 0.1021, 0, 0.343], ["O", "4d", 0.3914, 0, 0.2728], ["O", "4e", 0, 0.1543, 0.4038], ["O", "4e", 0, 0.2718, 0.869], ["O", "8f", 0.1006, 0.3048, 0.3645], ["O", "8f", 0.1133, 0.0899, 0.8505], ["O", "8f", 0.1697, 0.4149, 0.7782], ["O", "8f", 0.207, 0.1393, 0.3412]], "relaxed_in": "r²SCAN", "starting_structure": "a measured one from the Crystallography Open Database"}, "values": {"net_doping_per_cm3": [1e+18, 1e+19, 1e+20, 1e+21], "seebeck_coefficient_microvolt_per_K": {"300 K": [657, 459, 260, 63], "600 K": [736, 537, 340, 149], "900 K": [788, 589, 391, 198]}, "seebeck_coefficient_with_scattering_by_density_of_states_microvolt_per_K": {"300 K": [625, 427, 229, 29], "600 K": [701, 503, 304, 108], "900 K": [753, 555, 356, 162]}, "seebeck_coefficient_by_axis_microvolt_per_K": {"a": {"300 K": [647, 448, 249, 40], "600 K": [714, 515, 317, 120], "900 K": [764, 565, 367, 172]}, "b": {"300 K": [667, 469, 278, 152], "600 K": [813, 615, 419, 236], "900 K": [868, 669, 471, 277]}, "c": {"300 K": [706, 508, 310, 123], "600 K": [786, 587, 389, 197], "900 K": [822, 624, 425, 228]}}, "conductivity_over_relaxation_time_1e18_per_ohm_m_s": {"300 K": [0.0048, 0.048, 0.46, 2.7], "600 K": [0.0021, 0.021, 0.2, 1.6], "900 K": [0.0013, 0.013, 0.13, 1.1]}, "conductivity_over_relaxation_time_by_axis_1e18_per_ohm_m_s": {"a": {"300 K": [0.012, 0.12, 1.1, 6.0], "600 K": [0.0044, 0.044, 0.43, 3.0], "900 K": [0.0024, 0.024, 0.24, 1.9]}, "b": {"300 K": [0.00036, 0.0036, 0.033, 0.22], "600 K": [0.00023, 0.0023, 0.023, 0.21], "900 K": [0.00021, 0.0021, 0.021, 0.2]}, "c": {"300 K": [0.0025, 0.024, 0.24, 2.0], "600 K": [0.0016, 0.016, 0.16, 1.4], "900 K": [0.0012, 0.012, 0.12, 1.1]}}, "fermi_level_below_the_valence_band_top_eV": {"300 K": [-0.15, -0.09, -0.03, 0.04], "600 K": [-0.37, -0.25, -0.13, 0.0], "900 K": [-0.6, -0.42, -0.24, -0.06]}, "conductivity_mass_in_electron_masses": {"300 K": [5.8, 5.9, 6.2, 10], "600 K": [13, 13, 14, 18], "900 K": [22, 22, 22, 26]}, "seebeck_mass_in_electron_masses": {"300 K": [3.6, 3.5, 3.4, 2.2], "600 K": [3.3, 3.3, 3.2, 3.0], "900 K": [3.3, 3.3, 3.2, 3.2]}, "highest_power_factor_over_relaxation_time_1e10_W_per_m_K2_s": {"300 K": 3.5, "600 K": 3.8, "900 K": 4.3}, "doping_at_that_power_factor_per_cm3": {"300 K": 2e+20, "600 K": 6e+20, "900 K": 1e+21}, "seebeck_coefficient_at_that_power_factor_microvolt_per_K": {"300 K": 194, "600 K": 194, "900 K": 198}, "gap_of_these_bands_eV": 3.37}, "ground_state": {"method": "r²SCAN", "program": "dft", "energy_above_hull_meV_per_atom": 0, "magnetic_order": "none"}, "notes_on_the_results": {"notes": ["The holes are so heavy that they may hop rather than move in bands, which the calculation assumes.", "The bands have a gap of 3.37 eV, against a gap of 3.37 eV without spin–orbit coupling.", "Within 0.3 eV of their top, the valence bands have maxima at Γ (one valley), at the zone-boundary point k = (0, 1, 0.5) (one valley, 0.11 eV lower), at the zone-boundary point k = (0, 0, 0.5) (one valley, 0.13 eV lower), at the zone-boundary point k = (0, 1, 0.5) (one valley, 0.19 eV lower) and further off at other points. Here k is in the reciprocal axes of the conventional cell. Valleys with a barrier of under 15 meV between them count as one. Where two bands cross, the interpolation can make the crossing look like a valley.", "The sums count the calculated bands' states within 1.2 eV of the band edges, with BoltzTraP2's limit on the Fermi function's argument (fd._FD_XMAX) set to 60. For the second set, our script finds the mean squared velocity at each energy in bins of 0.005 meV, on up to eight randomly shifted k-meshes.", "BoltzTraP2 interpolated the bands from 239 k-points that symmetry leaves distinct, and misses further points near the edges by about 1 meV. The crystal's lattice planes lie up to 10.9 Å apart, so each k-point near a band edge was put on a line of 12 across the zone, at right angles to those planes. As a check, the sums were repeated with lines of half as many, with other random shifts. That changes the given tables of Seebeck coefficients and conductivities by 4% or less, with a coefficient's size taken as at least 86 μV/K and at most 500.", "The values without an axis are for grains of all orientations side by side. It can conduct under 5% as well along b as it does at best, so the coefficient there is of little use.", "The highest power factor is sought among the dopings of 10¹⁷ to 10²¹ per cm³ that give the coefficient the carriers' own sign, and leave the Fermi level within 0.5 eV of the gap. At 900 K it is still rising at one of those limits."]}, "run_times": {"this_property": ["r²SCAN+SOC single point with band energies, 3 runs (48 atoms, 16 k-points): from 1.8 min (bands at 20 k-points) to 3.9 min (bands at 59 k-points) on 16 vCPUs (AMD EPYC), summing to 8.1 min.", "r²SCAN+SOC single point with band energies, 2 runs (48 atoms, 16 k-points): 12 min (bands at 84 k-points) and 18 min (bands at 83 k-points) on 16 vCPUs (Intel Xeon).", "BoltzTraP2, band interpolation and Boltzmann transport, 2 runs (48 atoms, 54 bands): 45 s (239 irreducible k-points) and 45 s (170 irreducible k-points) on 4 vCPUs (Intel Xeon).", "BoltzTraP2, band interpolation and search for valleys (48 atoms, 54 bands, 78 irreducible k-points): 2 s on 4 vCPUs (Intel Xeon).", "Together these used 10 vCPU-hours."]}}